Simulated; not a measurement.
{"formula": "WCl6", "space_group": "R-3", "property": "relaxed structure and ground state", "method": {"name": "PBE+U (U = 6.2 eV on W)", "program": "dft", "in_general": "The crystal is relaxed with density functional theory in a plane-wave PAW code, using PBE+U, with spin. That is PBE, a GGA functional, with Dudarev's U of 2.4 eV on V, 2.8 eV on Cr, 3.9 eV on Mn, 3.5 eV on Fe, 3.32 eV on Co, 6.2 eV on Ni, 4.38 eV on Mo and 6.2 eV on W. DFT starts from a learned potential's guess (PET-MAD or PET-OMat) where that lies near the starting structure, and from the starting structure too where the guess goes far. A few collinear magnetic orders are tried wherever a moment survives, and the relaxation keeps the starting symmetry unless such an order, or an order of the orbitals, lowers it. All this is at 0 K, for perfectly ordered crystals, without zero-point energy, spin–orbit coupling or long-range dispersion forces. Each U acts on the metal's d orbitals, made orthogonal to its neighbours' orbitals. The values are those that Wang et al. use (2021, Sci. Rep. 11, 15496), but we refitted V's, Cr's and Fe's to measured enthalpies, since theirs act on other orbitals and are too strong on these. With a U the d electrons can settle in several states. So where a magnetic ion's electrons have a choice of orbitals, or a magnet has little or no gap, the DFT code searches for the lowest state within the cell. Where its orbitals have less symmetry than the crystal, the atoms are free to follow.", "caveats": ["The reference energies of O₂, F₂, Cl₂ and each metal with a U, and most values of U, were fitted to measured formation enthalpies, which may have included this crystal's."]}, "caution": "Some of these results are doubtful; see the notes after them.", "structure": {"cell": {"a": 6.929, "c": 18.211}, "sites": [["W", "3a", 0, 0, 0], ["Cl", "18f", 0.0238, 0.2836, 0.0733]], "relaxed_in": "PBE+U (U = 6.2 eV on W)", "starting_structure": "a measured one from the Crystallography Open Database", "before_relaxation": {"space_group": "R-3", "cell": {"a": 6.088, "c": 16.68}, "sites": [["W", "3a", 0, 0, 0], ["Cl", "18f", 0, 0.295, 0.08]]}}, "values": {"volume_Å3_per_atom": 36.05, "density_g_per_cm3": 2.61, "formation_energy_eV_per_atom": -0.919, "band_gap_eV": 2.1, "least_direct_gap_eV": 2.13, "magnetic_order": "none"}, "measured": ["Measured at an unlisted temperature: a = 6.088 Å and c = 16.680 Å (Recueil des Travaux Chimiques des Pays-Bas et de la Belgique 62, 197, 1943; COD 1537510). Cells that old were often given in kX units, and so may be 0.2% too short. The relaxed volume is 41.4% larger. In the measured cell, the relaxed fractional coordinates put every atom within 0.22 Å of its measured place. One W atom's 6 nearest Cl in the measured crystal lie at a mean of 2.24 Å, and in the relaxed one the same atoms lie at a mean of 2.31 Å. Either the calculation or the measurement may be at fault, since published coordinates are often much less sure than the cell."], "notes_on_the_results": {"notes": ["Relaxed WCl₆: space group R-3, 7 atoms in the primitive cell, 36.05 Å³ per atom, 2.61 g/cm³", "Neighbours: W has 6 Cl at 2.31 Å [WCl₆ octahedron]. Cl has 1 W at 2.31 Å.", "The strongest bonds, judged by their lengths, form separate WCl₆ groups, and the shortest contact between those is Cl–Cl at 4.11 Å.", "Formation energy: −0.919 eV per atom, from W's fitted energy and Cl₂'s fitted energy.", "Magnetism: no moments survive from a start with parallel spins.", "Occupations of the d shells' natural orbitals, out of 1 for each spin, with U = 6.2 eV on W: W, 0.48 × 2, 0.35 × 3 in both spins.", "Band gap (PBE+U): 2.10 eV, indirect, from the zone-boundary point k = (0, 0.5, 1) to Γ. The least direct gap is 2.13 eV, at the zone-boundary point k = (0, 0.5, 1). Here k is in the reciprocal axes of the conventional cell."], "on_the_method": {"caveats": ["Its layers, chains or molecules are all but unbound in this functional, so its volume probably depends on where the relaxation stopped."]}}, "run_times": {"this_calculation": ["PBE+U single point (7 atoms, 4×4×4 k-mesh, spin-polarised): 4 s on 4 vCPUs (AMD EPYC).", "PBE+U relaxation, 3 runs (7 atoms): from 5 s (50 k-points, 2 steps) to 11 s (4×4×4 k-mesh, 11 steps) on 4 vCPUs (AMD EPYC), summing to 23 s.", "PBE+U single point with band energies, 2 runs (7 atoms, 162 k-points): 5 s (bands at 10 k-points) and 7 s (bands at 41 k-points) on 4 vCPUs (AMD EPYC).", "Together these used 2.6 vCPU-minutes."]}}